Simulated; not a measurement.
{"formula": "VMoGaC", "space_group": "P-3m1", "property": "Bader charges", "method": {"name": "r²SCAN, with Bader's analysis of the density", "program": "our DFT code", "known_error": "In our tests on over 100 crystals, our DFT code's and VASP's mean charges of an element differed by 0.01 e in the median, and by about 0.3 e at most, in perchlorates, where our DFT code's match a calculation with all the electrons."}, "notes": ["Sites are numbered by element in the order of the structure's list, and are given only where an element's atoms differ by 0.05 e or more.", "A Bader charge is not an oxidation state: in a salt it's usually smaller, and in an alloy it also counts how the atoms share the space.", "Our own script averages the atoms' charges, and gives any maximum of the density on a bond between two like atoms of a non-metal or metalloid to those atoms.", "Electrons between the atoms, as in an electride, count as an atom's unless the density has a maximum there."], "structure": {"cell": {"a": 2.975, "c": 13.021}, "sites": [["V", "2d", "1/3", "2/3", 0.0826], ["Mo", "2d", "1/3", "2/3", 0.4058], ["Ga", "2d", "1/3", "2/3", 0.7583], ["C", "1a", 0, 0, 0], ["C", "1b", 0, 0, 0.5]], "relaxed_in": "r²SCAN", "starting_structure": "a calculated one from the Open Quantum Materials Database"}, "values": {"mean_charges_e": {"V": 1.24, "Mo": 0.8, "Ga": -0.41, "C": -1.62}, "charges_of_unlike_sites_e": {"C1": -1.81, "C2": -1.43}, "mean_basin_volumes_Å3": {"V": 9.5, "Mo": 13.7, "Ga": 16.9, "C": 9.9}}, "ground_state": {"method": "r²SCAN", "program": "our DFT code", "energy_above_hull_meV_per_atom": 53, "magnetic_order": "none"}, "run_times": {"this_property": ["Our DFT code, r²SCAN single point with Bader charges (8 atoms, 972 k-points): 25 s on 4 vCPUs (Intel Xeon)."]}}